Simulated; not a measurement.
{"formula": "FeCoIrZn", "space_group": "F-43m", "property": "plasma frequency and Fermi velocity", "method": {"name": "r²SCAN", "program": "The DFT code and BoltzTraP2 26.3.1", "known_error": "In our tests on 28 metals, its plasma frequencies missed the measured ones by 13% in the median and were mostly too high, most of all in the magnets Fe and FeSn, at 1.7 and 2.6 times the measured."}, "notes": ["BoltzTraP2 interpolated the bands from 145 irreducible k-points. The sums over the Fermi surface are at 300 K, without spin–orbit coupling. The plasma frequency is Drude's, unscreened. All electrons are taken to have one mean free path λ, which isn't calculated. Correlations that make electrons heavier are left out.", "These are the figures of the magnetic order that is given, and can change much with that order.", "The remaining notes are on the crystal's structure and ground state.", "r²SCAN puts the magnetic metals Cr, Fe and Co too low in energy beside many of their compounds, so one that has been made can seem unstable, most of all where that element is among its competing phases.", "r²SCAN can give a metal moments that are too large, or that the real one lacks, and can choose the wrong order."], "values": {"plasma_frequency_eV": 5.13, "rms_fermi_velocity_1e5_m_per_s": 4.47, "resistivity_times_mean_free_path_1e-16_ohm_m2": 11.5, "spin_polarisation_of_current_percent": 58}, "structure": {"cell": {"a": 5.865}, "sites": [["Fe", "4a", 0, 0, 0], ["Co", "4c", 0.25, 0.25, 0.25], ["Ir", "4d", 0.75, 0.75, 0.75], ["Zn", "4b", 0.5, 0.5, 0.5]], "relaxed_in": "r²SCAN", "starting_structure": "a calculated one from the Open Quantum Materials Database"}, "ground_state": {"method": "r²SCAN", "program": "dft", "energy_above_hull_meV_per_atom": 54, "magnetic_order": "ferromagnetic"}, "notes_on_the_results": {"notes": ["The mean plasma frequency is 4.56 eV for the majority spin and 2.36 eV for the minority spin, which add in squares. In these sums the two spins have 0.12 and 0.51 states per eV and atom, with root-mean-square velocities of 9.01 and 2.29 × 10⁵ m/s. With one relaxation time, the current's spin polarisation is 58%, in favour of the majority spin."]}, "run_times": {"this_property": ["r²SCAN single point with band energies, 3 runs (4 atoms, 16×16×16 k-mesh, spin-polarised): from 21 s (bands at 56 k-points) to 33 s (bands at 320 k-points) on 4 vCPUs (AMD EPYC), summing to 78 s.", "BoltzTraP2, band interpolation and Boltzmann transport, 2 runs (4 atoms, 6 bands): 14 s (145 irreducible k-points) and 16 s (56 irreducible k-points) on 4 vCPUs (AMD EPYC).", "Together these used 7.2 vCPU-minutes."]}}